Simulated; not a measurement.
{"formula": "Mg6Pd5As", "space_group": "Immm", "property": "Bader charges", "method": {"name": "r²SCAN, with Bader's analysis of the density", "program": "our DFT code", "known_error": "In our tests on over 100 crystals, our DFT code's and VASP's mean charges of an element differed by 0.01 e in the median, and by about 0.3 e at most, in perchlorates, where our DFT code's match a calculation with all the electrons."}, "notes": ["Sites are numbered by element in the order of the structure's list, and are given only where an element's atoms differ by 0.05 e or more.", "A Bader charge is not an oxidation state: in a salt it's usually smaller, and in an alloy it also counts how the atoms share the space.", "Our own script averages the atoms' charges, and gives any maximum of the density on a bond between two like atoms of a non-metal or metalloid to those atoms.", "Electrons between the atoms, as in an electride, count as an atom's unless the density has a maximum there."], "structure": {"cell": {"a": 4.403, "b": 6.563, "c": 13.435}, "sites": [["Mg", "4g", 0, 0.2407, 0], ["Mg", "8l", 0, 0.2536, 0.3317], ["Pd", "2b", 0, 0.5, 0.5], ["Pd", "4i", 0, 0, 0.1655], ["Pd", "4j", 0.5, 0, 0.3288], ["As", "2c", 0.5, 0.5, 0]], "relaxed_in": "r²SCAN", "starting_structure": "a calculated one from the Alexandria database"}, "values": {"mean_charges_e": {"Mg": 1.59, "Pd": -1.59, "As": -1.61}, "charges_of_unlike_sites_e": {"Pd1": -1.55, "Pd2": -1.67, "Pd3": -1.53}, "mean_basin_volumes_Å3": {"Mg": 5.6, "Pd": 26.4, "As": 28.4}}, "ground_state": {"method": "r²SCAN", "program": "our DFT code", "energy_above_hull_meV_per_atom": 70, "magnetic_order": "none"}, "run_times": {"this_property": ["Our DFT code, r²SCAN single point with Bader charges (12 atoms, 480 k-points): 12 s on 16 vCPUs (AMD EPYC)."]}}